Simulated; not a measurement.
{"formula": "Rb(NH3)2Cl", "space_group": "Ibam", "property": "effective masses", "method": {"name": "r²SCAN+rVV10 without spin–orbit coupling or phonons, as the bare bands' conductivity masses, averaged over each edge's carriers at 300 K", "program": "The DFT code and BoltzTraP2 26.3.1", "known_error": "We have no test on bands as narrow as its holes', whose masses depend strongly on the functional, and whose real carriers often hop as small polarons, while in our tests the electrons' masses of 12 semiconductors were 8% off HSE06's."}, "notes": ["A carrier's mass is the harmonic mean over directions.", "The distance to the next band is the least at one k-point, among the states within 0.1 eV of the edge.", "Coordinates of k are in the reciprocal axes of the conventional cell.", "The remaining notes are on the crystal's structure and ground state.", "The gap in r²SCAN+rVV10 is typically 20 to 30% too narrow, by our tests."], "values": {"electron_mass_mₑ": 0.43, "electron_masses_by_direction_mₑ": {"along b": 0.42, "along a": 0.43, "along c": 0.45}, "electron_density_of_states_mass_mₑ": 0.43, "effective_density_of_conduction_states_at_300_K_per_cm3": 7e+18, "conduction_bottom_at": "Γ", "distance_to_the_next_conduction_band_eV": 1.0, "hole_mass_mₑ": 3.4, "hole_masses_by_direction_mₑ": {"along a": 2.6, "along b": 3.4, "along c": 5.2}, "hole_density_of_states_mass_mₑ": 3.4, "effective_density_of_valence_states_at_300_K_per_cm3": 1.6e+20, "valence_top_at": "zone-boundary point k = (0, 0, 1)", "distance_to_the_next_valence_band_eV": 0.28}, "structure": {"cell": {"a": 6.947, "b": 7.029, "c": 9.691}, "sites": [["Rb", "4a", 0, 0, 0.25], ["N", "8j", 0.1885, 0.2181, 0], ["H", "8j", 0.1716, 0.6762, 0], ["H", "16k", 0.1708, 0.3066, 0.0824], ["Cl", "4b", 0.5, 0, 0.25]], "relaxed_in": "r²SCAN+rVV10", "starting_structure": "a calculated one from the Alexandria database"}, "ground_state": {"method": "r²SCAN+rVV10", "program": "dft", "energy_above_hull_meV_per_atom": 15, "magnetic_order": "none"}, "notes_on_the_results": {"notes": ["The remaining notes are on the crystal's structure and ground state.", "The crystal's relaxation began in space group C2/c with 20 atoms in the primitive cell, and ended within 0.03 Å of the higher symmetry of space group Ibam.", "The crystal's strongest bonds, judged by their lengths, formed chains before its relaxation, and now form a three-dimensional network."]}, "run_times": {"this_property": ["r²SCAN+rVV10 single point with band energies, 6 runs (20 atoms, 48 k-points): from 10 s (bands at 68 k-points) to 19 s (bands at 299 k-points) on 16 vCPUs (Intel Xeon), summing to 72 s.", "BoltzTraP2, band interpolation and Boltzmann transport (20 atoms, 4 bands, 561 irreducible k-points): 32 s on 4 vCPUs (AMD EPYC).", "Together these used 21 vCPU-minutes."]}}